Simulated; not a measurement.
{"formula": "Ti2NbIr", "space_group": "Fm-3m", "property": "orbital make-up of the electronic states", "method": {"name": "r²SCAN, with Löwdin's projections of the states", "program": "our DFT code", "known_error": "In our tests on 61 crystals, our DFT code and VASP agreed within 0.05 eV on a centre and 1 point on a share nine times in ten, but another choice of orbitals often changes a share by 10 to 60% of itself, and typically moves a centre by 0.1 eV, or by 0.3 for an early metal's d and 0.7 for a metal's p."}, "notes": ["Our DFT code projects the states on free atoms' orbitals, made orthogonal by Löwdin's method, and our own script averages over energy, so counts and shares are approximate.", "A shell's centre is the mean energy of the middle 80% of its filled states, over all its element's atoms, and its marks are the means around their 10% and 90% points. Its count includes its share of the bonds, so a formally empty shell has one too.", "Energies are from the Fermi level, and states are counted down to −12 eV, or −17 for Ti 3d and Nb 4d. A shell may have gaps between its marks, so its centre is a mean and needn't be a level. Weight in a distant band can pull a mark far out, and the centre too.", "Densities of states are of both spins, and are converged to about 5%, except beside narrow peaks and in dips. Those at the Fermi level are averaged over about 0.1 eV, so beside a steep edge they take in its tail.", "The rest of the states lies in shells that aren't named, such as most elements' outer s, or in no orbital, as between the atoms. Most metals' empty p shells aren't projected on, so their neighbours' counts and shares take in part of that weight.", "These states are calculated without spin–orbit coupling, which would split Ir 5d."], "caution": "The crystal's structure or ground state is in some doubt; see the notes after the results.", "values": {"filled_shells": {"Ti 3d": {"electrons_per_atom": 2.9, "centre_eV": -1.69, "lower_mark_eV": -4.1, "upper_mark_eV": -0.3}, "Nb 4d": {"electrons_per_atom": 4.6, "centre_eV": -1.53, "lower_mark_eV": -4.2, "upper_mark_eV": -0.2}, "Ir 5d": {"electrons_per_atom": 7.9, "centre_eV": -3.35, "lower_mark_eV": -4.2, "upper_mark_eV": -1.8}}, "states_at_the_fermi_level_per_eV_per_atom": 1.07, "mean_states_per_eV_per_atom_in_ranges_from_the_fermi_level": {"−1.5 to 0 eV": 1.27, "−0.3 to 0 eV": 1.25, "0 to 0.3 eV": 0.87, "0 to 1.5 eV": 0.57}, "shares_at_the_fermi_level_percent": {"Ti 3d": 39, "Nb 4d": 37, "Ir 5d": 9, "the rest": 15}, "states_at_the_fermi_level_per_eV_per_atom_of_its_element": {"Ti 3d": 0.83, "Nb 4d": 1.61, "Ir 5d": 0.38}}, "structure": {"cell": {"a": 6.298}, "sites": [["Ti", "8c", 0.25, 0.25, 0.25], ["Nb", "4a", 0, 0, 0], ["Ir", "4b", 0.5, 0.5, 0.5]], "relaxed_in": "r²SCAN", "starting_structure": "a calculated one from the Alexandria database"}, "ground_state": {"method": "r²SCAN", "program": "our DFT code", "energy_above_hull_meV_per_atom": 49, "magnetic_order": "none"}, "notes_on_the_results": {"notes": ["Within 1.5 eV of the Fermi level the density of states, per eV and atom and averaged over about 0.1 eV, is highest (1.93) at −0.60 eV. It stays above half of that from −0.97 to +0.08 eV. Within 1.5 eV of the Fermi level it is lowest (0.19) at +0.80 eV.", "The remaining notes are on the crystal's structure and ground state.", "The crystal lies 49 meV per atom above another structure of this formula, one from OQMD in space group Ama2."]}, "run_times": {"this_property": ["Our DFT code, r²SCAN single point with density of states (4 atoms, 10×10×10 k-mesh, 18×18×18 k-mesh for the density of states): 12 s on 4 vCPUs (Intel Xeon)."]}}